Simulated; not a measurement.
{"formula": "HfTiSn", "space_group": "P4/nmm", "property": "electric field gradients and quadrupole couplings", "method": {"name": "r²SCAN", "program": "dft", "known_error": "In our tests on 74 crystals, none a known magnet or with a U, 83 quadrupole couplings lay typically 10% from the measured ones, but small ones can be far off, and in four salts with nearly degenerate d orbitals Fe's Mössbauer splittings were mostly 1.6 to 3 times too large."}, "notes": ["The gradients are for atoms at rest. Vzz is the tensor's principal value of largest size. A coupling is the size of eQVzz/h, for the isotope's tabulated quadrupole moment Q (Stone, IAEA, INDC(NDS)-0833, 2021).", "Spin–orbit coupling is left out, which can move the gradients at and beside Hf and Sn. In our tests it moved some heavy elements' by next to nothing, and Bi's in Bi₂Se₃ by over half.", "The remaining notes are on the crystal's structure and ground state.", "r²SCAN can give a metal moments that are too large, or that the real one lacks, and can choose the wrong order."], "caution": "Some of these results are doubtful; see the notes after them.", "structure": {"origin_choice": 2, "cell": {"a": 4.001, "c": 7.717}, "sites": [["Hf", "2c", 0.25, 0.25, 0.3584], ["Ti", "2a", 0.75, 0.25, 0], ["Sn", "2c", 0.25, 0.25, 0.7365]], "relaxed_in": "r²SCAN", "starting_structure": "a calculated one from the Alexandria database"}, "values": {"sites": {"Hf": {"Vzz_1e21_V_per_m2": -12.9, "asymmetry": 0.1, "isotope": "177Hf", "quadrupole_coupling_size_MHz": 1052, "highest_NQR_line_MHz": 225}, "Ti": {"Vzz_1e21_V_per_m2": -0.43, "asymmetry": 0.54, "Vzz_axis": "at 90° to its shortest bond (to Ti)", "isotope": "49Ti", "quadrupole_coupling_size_MHz": 2.55, "highest_NQR_line_MHz": 0.529}, "Sn": {"Vzz_1e21_V_per_m2": -1.94, "asymmetry": 0.19}}}, "ground_state": {"method": "r²SCAN", "program": "dft", "energy_above_hull_meV_per_atom": 23, "magnetic_order": "antiferromagnetic"}, "notes_on_the_results": {"notes": ["At Hf and Sn, a coarser mesh of k-points may change the gradient by up to a quarter, or by 0.04 × 10²¹ V/m² where it is small.", "The gradients are those of the magnetic state, whose order, uneven filling of the orbitals or slight distortion can give a site a gradient or an asymmetry that the structure's symmetry forbids. Where it makes a site's atoms differ, the largest is given. Vzz runs from −12.9 to −12.0 at Hf and from −1.94 to −1.57 at Sn. An NQR line leaves out the hyperfine field of that order, which would split it.", "The remaining notes are on the crystal's structure and ground state.", "A non-collinear magnetic order, of which none was calculated, is likely to be lower.", "In its magnetic order, a distortion shifts atoms by up to 0.02 Å, which is averaged out in the structure that is given."]}, "run_times": {"this_property": ["r²SCAN single point with electric field gradients, 2 runs (24 atoms, spin-polarised): 2.4 min (180 k-points) and 4.3 min (384 k-points) on 16 vCPUs (Intel Xeon)."]}}